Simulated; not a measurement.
{"formula": "CaGa3Al4", "space_group": "P4/mmm", "property": "plasma frequency and Fermi velocity", "method": {"name": "r²SCAN", "program": "The DFT code and BoltzTraP2 26.3.1", "known_error": "In our tests on 28 metals, its plasma frequencies missed the measured ones by 13% in the median and were mostly too high, most of all in the magnets Fe and FeSn, at 1.7 and 2.6 times the measured."}, "notes": ["BoltzTraP2 interpolated the bands from 816 irreducible k-points. The sums over the Fermi surface are at 300 K, without spin–orbit coupling. The plasma frequency is Drude's, unscreened. All electrons are taken to have one mean free path λ, which isn't calculated. Correlations that make electrons heavier are left out."], "values": {"plasma_frequency_eV": 4.84, "rms_fermi_velocity_1e5_m_per_s": 9.35, "resistivity_times_mean_free_path_1e-16_ohm_m2": 22.1, "lowest_plasma_frequency_eV": 2.4, "highest_plasma_frequency_eV": 5.68, "resistivity_times_mean_free_path_along_best_axis_1e-16_ohm_m2": 17.0, "resistivity_times_mean_free_path_along_worst_axis_1e-16_ohm_m2": 55.0}, "structure": {"cell": {"a": 4.428, "c": 7.952}, "sites": [["Ca", "1a", 0, 0, 0], ["Ga", "1b", 0, 0, 0.5], ["Ga", "2h", 0.5, 0.5, 0.1552], ["Al", "4i", 0, 0.5, 0.3249]], "relaxed_in": "r²SCAN", "starting_structure": "a calculated one from the Alexandria database"}, "ground_state": {"method": "r²SCAN", "program": "dft", "energy_above_hull_meV_per_atom": 58, "magnetic_order": "none"}, "notes_on_the_results": {"notes": ["The plasma frequency is 5.68 eV in the ab plane and 2.40 along c, with a root mean square of 4.84. On their own k-mesh, these sums have 0.20 states per eV and atom at the Fermi level.", "The resistivity times λ is 17.0 × 10⁻¹⁶ Ω m² in the ab plane and 55.0 along c, with a harmonic mean of 22.1."]}, "run_times": {"this_property": ["r²SCAN single point with band energies, 2 runs (8 atoms, 294 k-points): 8 s (bands at 60 k-points) and 8 s (bands at 147 k-points) on 4 vCPUs (AMD EPYC).", "r²SCAN single point with band energies, 5 runs (8 atoms, 294 k-points): from 6 s (bands at 324 k-points) to 12 s (bands at 320 k-points) on 16 vCPUs (AMD EPYC), summing to 40 s.", "BoltzTraP2, band interpolation and Boltzmann transport, 4 runs (8 atoms): from 9 s (5 bands, 60 irreducible k-points) to 16 s (6 bands, 816 irreducible k-points) on 4 vCPUs (AMD EPYC), summing to 45 s.", "Together these used 15 vCPU-minutes."]}}